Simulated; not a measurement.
{"formula": "AgAlSiSe4", "space_group": "I-4", "property": "point defect", "of": {"defect": "Ag vacancy"}, "method": {"name": "r²SCAN+rVV10 supercell at one k-point, searched from several starting structures in PBEsol, corrected for its size, and set against HSE06's band edges", "program": "VASP 6.6.1, with our DFT code for the band edges and the permittivity, and pydefect 0.10.1 for the correction", "known_error": "This sort of defect wasn't checked systematically, but donors' levels deeper than 0.1 eV were 0.4 eV from measured ones on average, and anion vacancies' 0.6 eV, and localised holes were up to 0.8 eV too deep; formation energies were 0.5 eV off for Schottky and Frenkel pairs, nearly all in halides, and a like calculation of neutral oxygen vacancies was 0.8 eV off."}, "notes": ["Charges from +1 to −1 were calculated, in a supercell of 56 atoms whose images lie 11.5 Å apart. There, at one mean-value k-point, away from Γ, VASP relaxed six defect structures with PBEsol, and then, with r²SCAN+rVV10, the best at each charge that the defect held. A relaxation stops, often at its first step in the second functional, once it is predicted to gain under 4 meV more in the first or 8 meV in the second, and that gain is counted. One that runs out of steps may have up to 50 meV left. The size correction (after Kumagai and Oba) uses a static permittivity of 8.5 to 8.7 by axis.", "The remaining notes are on the crystal's structure and ground state.", "r²SCAN+rVV10 puts Cu's and Ag's filled d levels too high, so such a compound's gap is typically 0.6 to 1.1 eV too narrow, and can close."], "caution": "Some of these results are doubtful; see the notes after them.", "values": {"host_band_gap_eV": 2.94, "stable_charges": [0, -1], "further_charges_may_be_stable": true, "transition_levels": [{"charges": "0/-1", "above_valence_band_eV": 0.14, "below_conduction_band_eV": 2.8}], "formation_energy_with_fermi_level_at_valence_band_top_eV": {"0": 1.02, "-1": 1.17}, "formation_energy_with_fermi_level_in_mid_gap_eV": -0.3, "growth_for_these_energies": {"favours_the_defect": "most", "chemical_potentials_from_elements_at_0_K_eV": {"Ag": -0.39}, "in_equilibrium_with": ["elemental Se", "solid SiSe₂ (structure by analogy)", "solid Al₂Se₃ from the Materials Project"]}, "opposite_growth": {"chemical_potentials_from_elements_at_0_K_eV": {"Ag": 0.0}, "in_equilibrium_with": ["elemental Ag"], "adds_to_formation_energy_eV": 0.39}, "unpaired_electrons": {"0": 1, "-1": 0}}, "structure": {"cell": {"a": 5.766, "c": 10.184}, "sites": [["Ag", "2a", 0, 0, 0], ["Al", "2c", 0, 0.5, 0.25], ["Si", "2b", 0, 0, 0.5], ["Se", "8g", 0.2166, 0.2304, 0.6354]], "relaxed_in": "r²SCAN+rVV10", "starting_structure": "a guess, made by putting other elements into a structure that a learned potential had relaxed, and scaling its cell"}, "ground_state": {"method": "r²SCAN+rVV10", "program": "our DFT code", "energy_above_hull_meV_per_atom": 0, "magnetic_order": "none"}, "notes_on_the_results": {"notes": ["Aligned by the mean electrostatic potential, HSE06's valence-band top lies 0.40 eV below r²SCAN+rVV10's, and its conduction-band bottom 0.19 eV above r²SCAN+rVV10's, whose gap is 2.34 eV with the supercell's settings. Unless it is said below, a deep level stays put while those edges move, so its depth changes by that edge's shift.", "At the level (0/−1) the hole is localised on a pair of Se that were 3.88 Å apart, though it is at the point of spreading. Its energy is taken from the orbital that it empties, in the distorted cell with that orbital filled, since r²SCAN would spread it out, and moves with the valence-band top from r²SCAN to HSE06. It isn't known whether the defect can turn positive, since no starting structure put a second hole into the first one's distortion.", "At a charge of −1, its 4 nearest Se (at first 2.64 Å away) move about 0.2 Å inwards. At a charge of 0 the defect has the localised hole. It is shared by two Se, which close from 3.88 to 3.32 Å and hold 37% and 31% of its orbital.", "These further numbers aren't settled. The distortion that traps the hole costs 0.54 eV, so that its light would peak at 2.26 eV.", "With the Fermi level less than 1.77 eV below the conduction-band bottom its energy is below zero, so it would form until it had pushed the Fermi level back.", "HSE06 often makes so wide a gap too narrow, by a few tenths of an eV or, in the widest, by over 2 eV, so levels may lie further from one edge or both than is given, and one just inside the true gap may be missed. The edges' error also passes into the formation energies of charged states, and of those with a shallow or localised carrier."]}, "run_times": {"this_property": ["Our DFT code, r²SCAN single point, 2 runs (7 atoms): 13 s (245 k-points) and 14 s (4×4×4 k-mesh) on 4 vCPUs (AMD EPYC).", "Our DFT code, r²SCAN single point with band energies, 2 runs (7 atoms, 4×4×4 k-mesh): 12 s (bands at 19 k-points) and 20 s (bands at 63 k-points) on 4 vCPUs (AMD EPYC).", "Our DFT code, HSE06 single point with band energies (7 atoms, 4×4×4 k-mesh, bands at 4 k-points): 25 s on 16 vCPUs (AMD EPYC).", "Our DFT code, r²SCAN single point with band energies (7 atoms, 5×5×5 k-mesh, bands at 4 k-points): 6 s on 4 vCPUs (AMD EPYC).", "Our DFT code, r²SCAN DFPT Γ-point phonons, permittivity and Born charges with their ground state (7 atoms, 5×5×5 k-mesh, further k-points of its own for the field's response): 29 s on 16 vCPUs (Intel Xeon).", "pydefect, finite-size charge corrections, 9 runs: 2 s each on 4 vCPUs (Intel Xeon), summing to 18 s.", "Its runs, timed or not, include those on the perfect crystal, and any on an element, but not those behind its hull of competing phases."]}}